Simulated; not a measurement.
{"molecule": "TiF4(AsH3)", "what": "The cross section and rate for the ionisation of (arsine)tetrafluorotitanium by electrons, with its polarisability, in the gas", "formula": "H3AsF4Ti", "ligands": {"AsH3": "arsine"}, "about": "Each species is calculated as one molecule in vacuum, in its lowest form found. Molecules are chosen to fill series, and some have never been made.", "series": ["The ions of MF4(AsH3), in the gas", "The ions of Ti(AsH3)X4, in the gas", "The ions of TiF4L (L neutral), in the gas"], "method": {"structure": "The lowest form found of the neutral, a singlet, from starts that the learned potential OrbMol-v2 proposed. It was relaxed in ωB97X-D3(BJ), in PySCF.", "cross_section": "The binary-encounter-Bethe (BEB) model of Kim and Rudd (Phys. Rev. A 50, 3954), a formula with no fitted constant, on the binding and kinetic energies of Hartree–Fock orbitals from PySCF 2.15.1. Those are in def2-TZVP. The level with the largest share (94%) of the orbital that ωB97X-D3(BJ)'s ion lacks is moved to ωB97M-V's vertical ionisation energy, as is any that lies above that, and the others keep Hartree–Fock's energies, which are often too deep. The rates depend strongly on those levels, so they're rougher than the peak. It's the total over all the ions that a collision gives, but leaves out excitation followed by autoionisation. Orbitals of like energies are listed together. Atoms beyond Ne have that basis uncontracted, and SBKJC core potentials, after Huo and Kim (Chem. Phys. Lett. 319, 576). Ionisation from those cores is left out.", "on_G₀W₀'s_levels": "The same sum, on ωB97X-D3(BJ)'s orbitals in that basis, with their binding energies from PySCF's G₀W₀ (density-fitted, by analytic continuation), and with no level moved. Each estimates a band of the photoelectron spectrum, without spin–orbit coupling, though beyond about 20 eV a real band often breaks up into satellites. Levels that DFT puts deeper than 40 eV only keep DFT's energies, and are marked so. A level's make-up is Löwdin's, in the free atoms' orbitals.", "dipole_and_polarisability": "ωB97M-V without its VV10 term, in PySCF, with all electrons in x2c-TZVPPall and diffuse functions. The polarisability is the electronic part alone, from the dipole in small static fields."}, "checks_against_measurements": ["On 1 measured peak cross section of a transition metal's compound, BEB on Hartree–Fock's levels is off by 0.30 Å² (2.0%), but that is too few to judge. BEB on G₀W₀'s levels is off by 9.7%.", "The rates, and the cross sections away from the peak, aren't checked.", "On 23 measured first photoelectron bands of transition metals' compounds (mostly closed shells), G₀W₀ is off by a mean of 0.25 eV (2.6%) and at most 0.7 eV, which passes the limit of 5% that was set beforehand. Their deeper levels aren't checked.", "On 16 measured polarisabilities (of hydrides, halides, three metallocenes and OsO4), ωB97M-V is off by a mean of 0.31 Å³ (3.6%), which passes the limit of 6% that was set beforehand, as do its trends. It had no case like this one, so this counts as unchecked."], "vertical_ionisation_energy_eV": {"ωB97M-V": 11.12, "PBE0-D3(BJ)": 11.04, "r²SCAN-D4": 10.87, "B2GP-PLYP-D3(BJ)": 11.09, "CCSD(T)": 11.17}, "Hartree–Fock_orbitals_[binding_eV,kinetic_eV,electrons]": [[11.8, 22.0, 2, "moved to the ionisation energy"], [14.8, 15.7, 4], [17.2, 85.2, 6], [17.9, 81.6, 6], [18.6, 78.8, 6], [19.0, 83.9, 6], [24.2, 10.1, 2], [42.3, 107.7, 8], [55.6, 66.4, 6], [85.8, 37.8, 2], [715.5, 1013.4, 8]], "BEB_cross_section_Å²": {"12 eV": 0.109, "15 eV": 0.515, "20 eV": 2.06, "30 eV": 5.56, "50 eV": 8.9, "70 eV": 10.1, "100 eV": 10.5, "200 eV": 9.21, "500 eV": 5.91, "1000 eV": 3.73}, "its_peak": {"eV": 98, "Å²": 10.5}, "BEB_rate_coefficient_for_Maxwellian_electrons_m³_per_s": {"kT = 2 eV": {"value": 8.6e-17, "with_the_methods'_highest_and_lowest_ionisation_energies": [8.4e-17, 9.8e-17]}, "kT = 3 eV": {"value": 9.2e-16, "with_the_methods'_highest_and_lowest_ionisation_energies": [9.1e-16, 9.9e-16]}, "kT = 5 eV": {"value": 7.9e-15, "with_the_methods'_highest_and_lowest_ionisation_energies": [7.8e-15, 8.2e-15]}, "kT = 10 eV": {"value": 5.3e-14, "with_the_methods'_highest_and_lowest_ionisation_energies": [5.3e-14, 5.4e-14]}}, "on_G₀W₀'s_levels": {"G₀W₀_levels_[binding_eV,kinetic_eV,electrons,make-up]": [[11.3, 27.1, 2, "61% As 4p"], [14.2, 23.3, 4, "48% H 1s, 39% As 4p"], [14.7, 83.5, 6, "94% F 2p"], [15.4, 82.7, 6, "95% F 2p"], [16.0, 78.5, 6, "84% F 2p"], [16.4, 86.0, 6, "81% F 2p"], [21.8, 10.2, 2, "62% As 4s, 34% H 1s"], [36.0, 109.4, 8, "90% F 2s"], [47.5, 65.2, 6, "95% Ti 3p", "DFT's"], [72.6, 37.1, 2, "98% Ti 3s", "DFT's"], [673.8, 1012.9, 8, "100% F 1s", "DFT's"]], "BEB_cross_section_Å²": {"12 eV": 0.0793, "15 eV": 0.541, "20 eV": 2.97, "30 eV": 6.99, "50 eV": 10.7, "70 eV": 12.1, "100 eV": 12.4, "200 eV": 10.8, "500 eV": 6.89, "1000 eV": 4.32}, "its_peak": {"eV": 96, "Å²": 12.4}, "BEB_rate_coefficient_for_Maxwellian_electrons_m³_per_s": {"kT = 2 eV": 9.8e-17, "kT = 3 eV": 1.2e-15, "kT = 5 eV": 1e-14, "kT = 10 eV": 6.7e-14}, "agreement": "Its first level, at 11.26 eV, is 1% above ωB97M-V's vertical ionisation energy. Its peak is 19% above that on Hartree–Fock's levels, and its rate at kT = 3 eV is 25% above theirs."}, "in_ωB97M-V": {"dipole_moment_D": 3.54, "mean_polarisability_Å³": 10.1}, "atoms_in_ωB97X-D3(BJ)_Å": "Ti 0.000 0.000 0.000; F -0.762 -1.118 1.129; F -0.952 1.398 -0.493; F -0.036 -0.949 -1.471; F 1.735 0.248 0.189; As 0.060 1.576 2.438; H 0.764 1.047 3.658; H 0.692 2.941 2.445; H -1.219 1.967 3.127", "run_times": ["ωB97X-D3(BJ) relaxations of a neutral species, with its vibrations, and its single points in four functionals and with spin–orbit coupling, and its ions at that structure, its Hartree–Fock orbitals and its dipole in small fields, in PySCF (9 atoms): 712 s on 8 vCPUs (Intel Xeon).", "ωB97X-D3(BJ) single points of a neutral and its cation, with the neutral's Hartree–Fock orbitals and G0W0 levels, in PySCF (9 atoms): 112 s on 4 vCPUs (Intel Xeon)."]}